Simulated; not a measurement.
{"formula": "BaTcO4", "space_group": "I4_1/a", "property": "magnetic ground state among collinear orders", "method": {"name": "r²SCAN", "program": "dft", "known_error": "On insulators without a U in our tests, it told rightly whether a magnet has a net moment or is an antiferromagnet in 124 of 135, missed measured ordered moments by 0.4 μB on average, and gave an order to 9 of 22 that really have none. Its competing phases and elements may have used any of our builds. Put on one zero, their energies agreed within 0.13 meV per atom in nine of ten, but about one magnetic run in fifty ended in another state."}, "notes": ["The moments are spins alone, and a site's is that within a sphere whose radius is about 0.4 of its atom's shortest bond. That holds only a third to three quarters of a 4d or 5d ion's spin."], "caution": "Some of these results are doubtful; see the notes after them.", "structure": {"origin_choice": 2, "cell": {"a": 5.623, "c": 12.737}, "sites": [["Ba", "4a", 0, 0.25, 0.125], ["Tc", "4b", 0, 0.25, 0.625], ["O", "16f", 0.1167, 0.0076, 0.6968]], "relaxed_in": "r²SCAN", "starting_structure": "a calculated one from the Open Quantum Materials Database"}, "values": {"magnetic_order": "antiferromagnetic", "kind_of_order_is_decided_in_this_method": true, "net_moment_μB_per_formula_unit": 0.0, "site_moments_μB": {"Tc": [0.41, -0.41], "O": [0.06, -0.06]}, "list_of_orders": [{"order": "the ground state's order (spins opposed in all of the Tc–Tc pairs at 4.25 Å and none at 5.62 Å)", "energy_meV_per_magnetic_atom": -1.4}, {"order": "spins opposed in 1/4 of the Tc–Tc pairs at 4.25 Å and half at 5.62 Å", "energy_meV_per_magnetic_atom": -1.3}, {"order": "spins opposed in 3/4 of the Tc–Tc pairs at 4.25 Å and half at 5.62 Å", "energy_meV_per_magnetic_atom": -1.0}, {"order": "spins opposed in half of the Tc–Tc pairs at 4.25 Å and none at 5.62 Å", "energy_meV_per_magnetic_atom": -0.3}, {"order": "parallel spins", "energy_meV_per_magnetic_atom": 0}]}, "ground_state": {"method": "r²SCAN", "program": "dft", "energy_above_hull_meV_per_atom": 0}, "notes_on_the_results": {"notes": ["By their coarse meshes of k-points, the list's energies can be several meV off.", "Spins are opposed in all of the Tc–Tc pairs at 4.25 Å and in none at 5.62 Å. The spins form alternating (001) layers, 3.2 Å apart.", "This is the lowest state found from seven collinear starts. The list's distances and energies, per Tc, are from rougher runs with fewer k-points, on the structure relaxed from parallel spins. With the full k-points, and relaxed only where that promised a gain, this state lies 1.4 meV per Tc below parallel spins. Relaxing this order promised next to no gain, so its structure is the one to which the parallel start relaxed. The list leaves out further states, from +0.3 up.", "Without a U, the gap in r²SCAN of a compound with moments on an open d shell can be several times too narrow."]}}